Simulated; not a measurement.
{"formula": "SrAg2Zn9", "space_group": "R-3m", "property": "orbital make-up of the electronic states", "method": {"name": "r²SCAN, with Löwdin's projections of the states", "program": "our DFT code", "known_error": "In our tests on 61 crystals, our DFT code and VASP agreed within 0.05 eV on a centre and 1 point on a share nine times in ten, but another choice of orbitals often changes a share by 10 to 60% of itself, and typically moves a centre by 0.1 eV, or by 0.3 for an early metal's d and 0.7 for a metal's p."}, "notes": ["Our DFT code projects the states on free atoms' orbitals, made orthogonal by Löwdin's method, and our own script averages over energy, so counts and shares are approximate.", "A shell's centre is the mean energy of the middle 80% of its filled states, over all its element's atoms, and its marks are the means around their 10% and 90% points. Its count includes its share of the bonds, so a formally empty shell has one too.", "In our tests against measurement (in arXiv:1505.05245 and arXiv:2007.11150), r²SCAN put the d states of Zn and Cd 1.6 to 3.2 eV too high.", "Energies are from the Fermi level, and states are counted down to −12 eV, or −17 for Zn 3d. A shell may have gaps between its marks, so its centre is a mean and needn't be a level. Weight in a distant band can pull a mark far out, and the centre too.", "Densities of states are of both spins, and are converged to about 5%, except beside narrow peaks and in dips. Those at the Fermi level are averaged over about 0.1 eV, so beside a steep edge they take in its tail.", "The empty d shell of Sr is projected on for the shares, and not for the counts.", "The d shell of Sr is wide enough to take in part of the neighbours' states, so its weight at the Fermi level can be too high."], "caution": "Some of these results are doubtful; see the notes after them.", "values": {"filled_shells": {"Ag 4d": {"electrons_per_atom": 9.9, "centre_eV": -4.89, "lower_mark_eV": -5.8, "upper_mark_eV": -4.2}, "Zn 3d": {"electrons_per_atom": 10.0, "centre_eV": -7.84, "lower_mark_eV": -8.4, "upper_mark_eV": -7.3}}, "states_at_the_fermi_level_per_eV_per_atom": 0.21, "mean_states_per_eV_per_atom_in_ranges_from_the_fermi_level": {"−1.5 to 0 eV": 0.3, "−0.3 to 0 eV": 0.2, "0 to 0.3 eV": 0.21, "0 to 1.5 eV": 0.23}, "shares_at_the_fermi_level_percent": {"Sr 4d": 19, "Ag 4d": 3, "Zn 3d": 2, "the rest": 76}, "states_at_the_fermi_level_per_eV_per_atom_of_its_element": {"Sr 4d": 0.48, "Ag 4d": 0.039, "Zn 3d": 0.005}}, "structure": {"cell": {"a": 5.232, "c": 24.867}, "sites": [["Sr", "3a", 0, 0, 0], ["Ag", "6c", 0, 0, 0.1405], ["Zn", "3b", 0, 0, 0.5], ["Zn", "6c", 0, 0, 0.3335], ["Zn", "18h", 0.1635, 0.8365, 0.2456]], "relaxed_in": "r²SCAN", "starting_structure": "a calculated one from the Alexandria database"}, "ground_state": {"method": "r²SCAN", "program": "our DFT code", "energy_above_hull_meV_per_atom": 76, "magnetic_order": "none"}, "notes_on_the_results": {"notes": ["Within 1.5 eV of the Fermi level the density of states, per eV and atom and averaged over about 0.1 eV, is highest (0.36) at −0.70 eV. Within 1.5 eV of the Fermi level it is lowest (0.18) at −0.15 eV.", "The rest of the states lies in shells that aren't named, such as most elements' outer s, or in no orbital, as between the atoms. At the Fermi level it is so large that the named shells are a poor description. Most metals' empty p shells aren't projected on, so their neighbours' counts and shares take in part of that weight."]}, "run_times": {"this_property": ["Our DFT code, r²SCAN single point with density of states, 2 runs (12 atoms, 8×8×8 k-mesh, 15×15×15 k-mesh for the density of states): 22 to 58 s each on 16 vCPUs.", "Of these, the runs added for the analysis of the shells (methods run: r²SCAN) used 5.9 vCPU-minutes.", "Of these, the runs added for the analysis of the Fermi level (methods run: r²SCAN) used 15 vCPU-minutes.", "A calculation may also rest on runs that weren't added for it."]}}